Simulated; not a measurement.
{"formula": "InCrSe3", "space_group": "Cmc2_1", "property": "band gap", "method": {"name": "HSE06, without phonons or spin–orbit coupling", "program": "dft", "known_error": "In our tests on 44 magnetic insulators of 3d metals, HSE06 missed the measured gap, mostly an edge of absorption, by 0.7 eV on average, and was usually too wide."}, "notes": ["Whether the gap is direct is judged in the zone of the magnetic cell, which is twice as large as the crystal's primitive cell and folds its bands.", "HSE06 can open a false gap in a magnetic chalcogenide, pnictide or intermetallic compound of V, Cr, Fe, Co or Ni that is really a metal, or make a real gap far too wide: in one of our tests three times the measured one.", "HSE06 with spin–orbit coupling isn't set up here for magnets.", "Spin–orbit coupling, which is left out, may change this gap.", "The remaining notes are on the crystal's structure and ground state.", "r²SCAN+rVV10 can choose the wrong magnetic order, or give one to a crystal that really has none."], "structure": {"cell": {"a": 3.905, "b": 18.91, "c": 6.428}, "sites": [["In", "4a", 0, 0.1209, 0], ["Cr", "4a", 0, 0.3282, 0.0549], ["Se", "4a", 0, 0.1052, 0.3914], ["Se", "4a", 0, 0.2345, 0.7572], ["Se", "4a", 0, 0.4363, 0.2997]], "relaxed_in": "r²SCAN+rVV10", "starting_structure": "a calculated one from the Alexandria database"}, "values": {"band_gap_eV": 1.27, "gap_type": "indirect", "least_direct_gap_eV": 1.62, "band_gap_with_spin_orbit_eV": null}, "ground_state": {"method": "r²SCAN+rVV10", "program": "dft", "energy_above_hull_meV_per_atom": 33, "band_gap_eV": 0.82, "magnetic_order": "antiferromagnetic"}, "run_times": {"this_property": ["HSE06 single point with band energies, 2 runs (20 atoms, 20 k-points, bands at 6 k-points, spin-polarised): 78 to 86 s each on 32 vCPUs (AMD EPYC).", "PBEsol+U single point, 6 runs (20 atoms, 10 k-points, spin-polarised): 17 to 26 s each on 4 vCPUs (AMD EPYC), summing to 2.1 min.", "PBEsol+U search for the lowest filling of the orbitals (20 atoms, 10 k-points, spin-polarised, light settings): 25 s on 4 vCPUs (AMD EPYC).", "Together these used 98 vCPU-minutes."]}}